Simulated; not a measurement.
{"formula": "TlBaTaS4", "space_group": "P2_1/m", "property": "Bader charges", "method": {"name": "r²SCAN+rVV10, with Bader's analysis of the density", "program": "our DFT code", "known_error": "In our tests on over 100 crystals, our DFT code's and VASP's mean charges of an element differed by 0.01 e in the median, and by about 0.3 e at most, in perchlorates, where our DFT code's match a calculation with all the electrons."}, "notes": ["Sites are numbered by element in the order of the structure's list, and are given only where an element's atoms differ by 0.05 e or more.", "A Bader charge is not an oxidation state: in a salt it's usually smaller, and in an alloy it also counts how the atoms share the space.", "Our own script averages the atoms' charges, and gives any maximum of the density on a bond between two like atoms of a non-metal or metalloid to those atoms.", "The values leave out spin–orbit coupling.", "The remaining notes are on the crystal's structure and ground state.", "The gap in r²SCAN+rVV10 is typically 20 to 30% too narrow, by our tests."], "caution": "The crystal's structure or ground state is in some doubt; see the notes after the results.", "structure": {"cell": {"a": 7.298, "b": 6.874, "c": 8.651, "beta": 107.57}, "sites": [["Tl", "2e", 0.2234, 0.25, 0.4331], ["Ba", "2e", 0.2623, 0.25, 0.9409], ["Ta", "2e", 0.7055, 0.25, 0.7941], ["S", "2e", 0.882, 0.25, 0.0605], ["S", "2e", 0.8979, 0.25, 0.632], ["S", "4f", 0.4962, 0.0088, 0.2542]], "relaxed_in": "r²SCAN+rVV10", "starting_structure": "a calculated one from the Alexandria database"}, "values": {"mean_charges_e": {"Tl": 0.68, "Ba": 1.51, "Ta": 2.03, "S": -1.05}, "charges_of_unlike_sites_e": {"S1": -1.1, "S2": -1.04, "S3": -1.04}, "mean_basin_volumes_Å3": {"Tl": 31.7, "Ba": 27.0, "Ta": 14.2, "S": 33.5}}, "ground_state": {"method": "r²SCAN+rVV10", "program": "our DFT code", "energy_above_hull_meV_per_atom": 27, "magnetic_order": "none"}, "notes_on_the_results": {"notes": ["The remaining notes are on the crystal's structure and ground state.", "Another structure of this formula, one built by analogy with a form of RbBaTaS₄, in space group Pnma, lies 26 meV per atom below the crystal."]}, "run_times": {"this_property": ["Our DFT code, r²SCAN+rVV10 single point with Bader charges (14 atoms, 96 k-points): 45 s on 16 vCPUs (Intel Xeon)."]}}